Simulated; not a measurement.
{"formula": "As2TeSe2", "space_group": "R3m", "property": "a calculation that gave no result", "of": {"calculation": "a switching path"}, "method": {"name": "a switching path, for the crystal as relaxed in r²SCAN+rVV10", "program": "The DFT code for the ground state"}, "notes": ["The remaining notes are on the crystal's structure and ground state.", "Without spin–orbit coupling, a narrow gap in r²SCAN+rVV10 of a compound of Sb, Te, Hg or Tl can be too wide as well as too narrow.", "With spin–orbit coupling a gap in r²SCAN+rVV10 is usually too narrow, so it needn't be nearer the real one than the gap without."], "structure": {"cell": {"a": 3.866, "c": 28.67}, "sites": [["As", "3a", 0, 0, 0], ["As", "3a", 0, 0, 0.214], ["Te", "3a", 0, 0, 0.3909], ["Se", "3a", 0, 0, 0.6059], ["Se", "3a", 0, 0, 0.8313]], "relaxed_in": "r²SCAN+rVV10", "starting_structure": "a calculated one from the Alexandria database"}, "ground_state": {"method": "r²SCAN+rVV10", "program": "dft", "energy_above_hull_meV_per_atom": 21, "magnetic_order": "none"}, "notes_on_the_results": {"notes": ["The polarisation would be the change from a reference, a non-polar structure halfway to the reversed crystal, and each one that DFT was given couldn't be relaxed, or changed too far as it relaxed. The search found only far references, which take a large shear, or a shift of over 1.2 Å for some atom or 0.56 Å as a root mean square. A real crystal may well not switch by so long a route."]}, "run_times": {"this_calculation": ["The learned potential PET-OMat, screening of polarisation-switching paths (5 atoms, 2 paths): 10 s on 4 vCPUs (Intel Xeon).", "r²SCAN+rVV10 relaxation, 7 runs (5 atoms): from 9 s (320 k-points, 2 steps) to 39 s (770 k-points, 8 steps) on 16 vCPUs (AMD EPYC), summing to 3.2 min.", "Together these used 52 vCPU-minutes."]}}